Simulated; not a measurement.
{"formula": "Ti5Nb2Mo5", "space_group": "C2/m", "property": "optical response and colour of a metal", "method": {"name": "r²SCAN", "program": "dft", "known_error": "In our tests on 21 metals, its reflectance near 633 nm missed the measured one by 4 percentage points in the median, but by 19 to 28 in copper, TiN and AuAl₂, and in an earlier test by 38 in VN."}, "notes": ["The spectrum is that of independent particles, without local fields or spin–orbit coupling. The free electrons' damping isn't calculated, but taken as 0.1 eV. The transitions between bands are smeared by 0.1 eV, and their lifetimes, which would smooth peaks and dips, are left out.", "A reflectance is a flat surface's at normal incidence, and the colour is that of its mirror reflection in daylight. They and ε are means over polarisations. The film is free-standing and has that mean ε, and the sunlight is AM1.5G. The sphere is far smaller than the wavelength, and a value for a range is a mean over photon energy.", "The lowest plasmon is taken as the first energy at which ε₁ rises through zero with an ε₂ under 2, or under 5 if that zero is sharp. The strongest peak of energy loss can lie far higher. Over 8 eV ε₁ often grazes zero, so the plasmon can be many eV wide, and another zero could have counted. Its energy hasn't been tested against measurement."], "values": {"unscreened_plasma_energy_of_free_electrons_eV": 3.86, "least_unscreened_plasma_energy_over_polarisations_eV": 2.99, "polarisation_of_plasmon_and_onset": "in the direction in which the crystal conducts best", "lowest_plasmon_eV": 10.54, "interband_onset_eV": null, "reflectance_percent": {"450 nm": 55, "550 nm": 56, "633 nm": 60, "650 nm": 61}, "permittivity_at_633_nm": {"ε1": -3.9, "ε2": 25}, "interband_ε2": {"0.5 eV": 145, "0.75 eV": 81, "1 eV": 54, "1.25 eV": 40, "1.5 eV": 32, "2 eV": 25, "3 eV": 21, "5 eV": 14}, "plasmonic_quality_−ε1/ε2_at_633_nm": 0.16, "colour_CIELAB": {"L*": 80, "a*": 2, "b*": 2, "C*": 3}, "sunlight_absorbed_by_an_opaque_piece_percent": 35, "daylight_through_a_10_nm_film_percent": 19, "width_of_hyperbolic_range_eV": 0.0, "absorption_of_a_small_sphere_in_water_um2_per_um3": {"400 to 700 nm": 11, "700 to 1350 nm": 3.8}, "mean_interband_ε2_from_800_to_2500_nm": 63}, "structure": {"cell": {"a": 13.669, "b": 4.415, "c": 7.893, "beta": 124.9}, "sites": [["Ti", "2a", 0, 0, 0], ["Ti", "4i", 0.0791, 0, 0.4239], ["Ti", "4i", 0.1745, 0, 0.8542], ["Nb", "4i", 0.3357, 0, 0.6798], ["Mo", "2d", 0, 0.5, 0.5], ["Mo", "4i", 0.2549, 0, 0.2649], ["Mo", "4i", 0.4216, 0, 0.0956]], "relaxed_in": "r²SCAN", "starting_structure": "a calculated one from the Alexandria database"}, "ground_state": {"method": "r²SCAN", "program": "dft", "energy_above_hull_meV_per_atom": 10, "magnetic_order": "none"}, "notes_on_the_results": {"notes": ["The free electrons' plasma energy is 3.86 eV (4.3 at 59° from a, 4.1 at 24° from c and 3.0 along b). The plasmon is given for light polarised in the direction in which the crystal conducts best. That polarisation's ε₁ first rises through zero at 2.63 eV, but with an ε₂ of 21 that is too damped to count as a plasmon. The lowest zero that is sharp, or has little loss, is the plasmon at 10.54 eV.", "For light polarised in the direction in which the crystal conducts best, the ε₂ of the transitions between bands is already over 1 at 0.3 eV, the lowest energy that is looked at, so no onset is given. A clear window, in which it stays under 1 just above the plasmon, is looked for only where the plasmon lies under 5 eV.", "At 633 nm, depending on the polarisation, the reflectance runs from 59 to 62%, a contrast of 4 points by the unrounded values.", "The absorption of a small sphere of it in water has no strong, clear peak between 0.5 and 5 eV, but rises to 30 μm² per μm³ by 5 eV. The sphere's plasmon needs ε₁ near −3.5 and a small ε₂.", "From 2.25 eV to 2.96 eV, ε₁ is negative for one polarisation and positive for another, and that is the widest of several such stretches. But to count as hyperbolic it has to be larger in size than ε₂ in both, and no such range is 0.05 eV wide. Within that stretch it comes nearest at 2.76 eV, where ε is −1.5 + 21i at 6° from c and 2.1 + 24i along b."]}, "run_times": {"this_property": ["r²SCAN single point with independent-particle optics (12 atoms, 320 k-points, 80-point k-mesh for the optics, 199 bands, k·p interpolation between the k-points): 56 s on 16 vCPUs (AMD EPYC)."]}}